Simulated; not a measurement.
{"formula": "C14H14O4", "space_group": "P-1", "property": "spin–orbit splittings at the band edges", "method": {"name": "r²SCAN with spin–orbit coupling", "program": "dft", "known_error": "In our tests on 11 semiconductors with no atom heavier than tellurium, r²SCAN's split-off energies were typically 5% under the measured ones (in Carrier and Wei, arXiv:cond-mat/0403409), while its gaps are usually too narrow, and its spin splittings have had only one test against measurement (Sakano et al., arXiv:1205.3005)."}, "notes": ["The bands, and so the gap, were made self-consistent with spin–orbit coupling, with no atom moved.", "The crystal has an inversion, which with time reversal keeps every level twofold, so no band's spins are split.", "Coordinates of k are in the reciprocal axes of the conventional cell.", "The remaining notes are on the crystal's structure and ground state.", "In a crystal of molecules, the gap in r²SCAN+rVV10 was typically 35 to 45% narrower than by G₀W₀ in our tests."], "values": {"r²SCAN_gap_without_the_coupling_eV": 2.74, "r²SCAN_gap_with_the_coupling_eV": 2.74, "valence_top_at": "zone-boundary point k = (0.5, 0.5, 0)", "conduction_bottom_at": "Γ", "valence_spin_splitting_meV": 0, "valence_spin_splitting_coefficient_α_eV_Å": 0, "conduction_spin_splitting_meV": 0, "conduction_spin_splitting_coefficient_α_eV_Å": 0}, "structure": {"cell": {"a": 7.919, "b": 8.597, "c": 8.665, "alpha": 86.04, "beta": 70.84, "gamma": 80.84}, "sites": [["C", "2i", 0.0144, 0.4974, 0.2347], ["C", "2i", 0.022, 0.7824, 0.6907], ["C", "2i", 0.0526, 0.0469, 0.2769], ["C", "2i", 0.0751, 0.3372, 0.2023], ["C", "2i", 0.1041, 0.6105, 0.132], ["C", "2i", 0.1218, 0.8847, 0.7591], ["C", "2i", 0.2036, 0.3081, 0.5995], ["C", "2i", 0.2188, 0.0114, 0.1392], ["C", "2i", 0.2258, 0.2909, 0.0659], ["C", "2i", 0.2541, 0.5655, 0.9957], ["C", "2i", 0.2908, 0.9254, 0.6441], ["C", "2i", 0.2943, 0.1255, 0.0383], ["C", "2i", 0.3142, 0.4073, 0.9612], ["C", "2i", 0.466, 0.5329, 0.2882], ["H", "2i", 0.0319, 0.967, 0.3813], ["H", "2i", 0.0564, 0.7346, 0.1541], ["H", "2i", 0.0954, 0.7495, 0.5653], ["H", "2i", 0.1045, 0.2491, 0.5724], ["H", "2i", 0.114, 0.8674, 0.8858], ["H", "2i", 0.2409, 0.2479, 0.7016], ["H", "2i", 0.2834, 0.8898, 0.1228], ["H", "2i", 0.3233, 0.3051, 0.4918], ["H", "2i", 0.3225, 0.6556, 0.9178], ["H", "2i", 0.362, 0.5989, 0.3866], ["H", "2i", 0.415, 0.0949, 0.9359], ["H", "2i", 0.404, 0.4538, 0.2365], ["H", "2i", 0.4315, 0.5353, 0.6649], ["H", "2i", 0.4732, 0.033, 0.3744], ["O", "2i", 0.137, 0.4695, 0.6334], ["O", "2i", 0.309, 0.958, 0.4987], ["O", "2i", 0.4207, 0.9237, 0.7083], ["O", "2i", 0.4563, 0.3531, 0.8294]], "relaxed_in": "r²SCAN+rVV10", "starting_structure": "a measured one from the Crystallography Open Database"}, "ground_state": {"method": "r²SCAN+rVV10", "program": "dft", "energy_above_hull_meV_per_atom": 222, "magnetic_order": "none"}, "notes_on_the_results": {"notes": ["Without the coupling, neither edge is a threefold level that lies clear of the other bands, so no split-off energy is given.", "The remaining notes are on the crystal's structure and ground state.", "Its volume ends 5% smaller than in the measured structure from which it began. The calculation leaves out thermal and zero-point expansion."]}, "run_times": {"this_property": ["r²SCAN single point, 2 runs (64 atoms): 10 s (3×3×3 k-mesh) and 30 s (80 k-points) on 16 vCPUs (Intel Xeon).", "r²SCAN single point with band energies, 3 runs (64 atoms, 3×3×3 k-mesh): from 11 s (bands at 15 k-points) to 43 s (bands at 107 k-points) on 16 vCPUs, summing to 70 s.", "r²SCAN+SOC single point with band energies (64 atoms, 3×3×3 k-mesh, with a search for the band edges over many further k-points): 35 s on 16 vCPUs (Intel Xeon).", "Together these used 39 vCPU-minutes."]}}